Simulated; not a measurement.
{"formula": "Gd3CuSiS7", "space_group": "P6_3", "property": "lattice thermal conductivity", "of": {"temperature_K": 600}, "method": {"name": "the phonons' Boltzmann equation with three-phonon, four-phonon and isotope scattering but none by spins, and wave-like tunnelling between branches, on forces from r²SCAN", "program": "The DFT code, phono3py 4.13 and FourPhonon 1.3, with our own scripts for the force constants", "known_error": "In our test of r²SCAN near 300 K on 44 crystals that are bonded in three dimensions, it lay typically 13% above single crystals' measured values and 50% above polycrystals', and one in ten was off by a factor of 2. None of those was a metal or a magnet, or held hydrogen."}, "notes": ["The crystal is taken as perfectly ordered, and any mixing of its elements on one kind of site, as in a solid solution, would usually lower the conductivity, and greatly if their masses differ widely.", "The conductivity is a mean over directions, for the perfect lattice as it is at 0 K, whether or not that survives to this temperature.", "The force constants were fitted to the forces in 58 randomly displaced supercells, with Born charges found by perturbation theory with PBEsol, on the crystal as relaxed in that.", "The strongest bonds set the cubic forces' share, which says little of a loosely held atom.", "The carriers' medians are weighted by the heat that each mode carries, and that of the free path needn't be the product of the other two. These medians follow whichever modes still carry the heat, so more scattering can raise them.", "Branches are counted from the lowest at each wavevector.", "The phonons' mesh has 275 wavevectors, and a listed mode's share of the heat is that of all its equivalent wavevectors together. The modes nearest Γ also stand for the longer waves that the mesh misses, so their shares, and those of the lowest frequencies, depend on the mesh.", "Tunnelling between branches is in the conductivity, and is left out of the shares of the heat and of the medians.", "An element's sites are numbered in the order in which the structure lists them.", "The heat capacity and the diffusivity too are the vibrations' alone.", "Wavevectors q are in the reciprocal axes of the conventional cell.", "The remaining notes are on the crystal's structure and ground state.", "The gap in r²SCAN is typically 20 to 30% too narrow, by our tests.", "r²SCAN can choose the wrong magnetic order, or give one to a crystal that really has none."], "caution": "The crystal's structure or ground state is in some doubt; see the notes after the results.", "values": {"conductivity_W_per_m_K": 1.2, "conductivity_by_axis_W_per_m_K": {"a": 1.1, "b": 1.1, "c": 1.4}, "isotopically_pure_conductivity_W_per_m_K": 1.2, "conductivity_in_100_nm_grains_W_per_m_K": 0.97, "conductivity_by_axis_within_one_100_nm_grain_W_per_m_K": {"a": 0.88, "b": 0.88, "c": 1.1}, "frequency_below_which_heat_is_carried_in_100_nm_grains_cm-1": {"50%": 44, "90%": 111}, "percent_of_heat_by_the_lowest_three_branches_in_100_nm_grains": 74, "lattice_thermal_diffusivity_mm2_per_s": 0.61, "isochoric_heat_capacity_MJ_per_m3_K": 1.96, "heat_carriers": {"median_free_path_nm": 24, "median_speed_km_per_s": 2.4, "median_lifetime_ps": 8.2, "percent_of_heat_capacity_that_carries_half_the_heat": 0.34}, "frequency_below_which_heat_is_carried_cm-1": {"50%": 39, "90%": 99}, "percent_of_heat_by_frequency_cm-1": {"0 to 40": 51, "40 to 60": 29, "60 to 80": 8, "80 to 100": 2, "100 to 120": 3, "120 to 140": 1, "140 to 160": 1, "over 160": 5}, "percent_of_heat_by_branch": {"1": 25, "2": 30, "3": 25, "4": 3, "5": 2, "6": 2, "7 to 72": 14}, "modes_that_carry_the_most_heat": [{"branch": 3, "at": "q = (1/5, 0, 1/11)", "equivalent_wavevectors": 12, "frequency_cm-1": 44, "speed_km_per_s": 4.3, "lifetime_ps": 8.6, "percent_of_heat": 9.5}, {"branch": 3, "at": "q = (1/5, 0, 0)", "equivalent_wavevectors": 6, "frequency_cm-1": 37, "speed_km_per_s": 4.4, "lifetime_ps": 11, "percent_of_heat": 7.8}, {"branch": 2, "at": "q = (1/5, 0, 1/11)", "equivalent_wavevectors": 12, "frequency_cm-1": 26, "speed_km_per_s": 2.6, "lifetime_ps": 16, "percent_of_heat": 6.5}, {"branch": 2, "at": "q = (1/5, 0, 0)", "equivalent_wavevectors": 6, "frequency_cm-1": 22, "speed_km_per_s": 2.7, "lifetime_ps": 23, "percent_of_heat": 6.3}, {"branch": 1, "at": "q = (1/5, 0, 1/11)", "equivalent_wavevectors": 12, "frequency_cm-1": 23, "speed_km_per_s": 2.4, "lifetime_ps": 15, "percent_of_heat": 5.2}, {"branch": 1, "at": "q = (1/5, 0, 0)", "equivalent_wavevectors": 6, "frequency_cm-1": 21, "speed_km_per_s": 2.6, "lifetime_ps": 17, "percent_of_heat": 4.6}, {"branch": 3, "at": "q = (0, 0, 1/11)", "equivalent_wavevectors": 2, "frequency_cm-1": 24, "speed_km_per_s": 4.4, "lifetime_ps": 25, "percent_of_heat": 4.0}, {"branch": 2, "at": "q = (1/5, 0, 2/11)", "equivalent_wavevectors": 12, "frequency_cm-1": 35, "speed_km_per_s": 2.4, "lifetime_ps": 8.8, "percent_of_heat": 2.4}], "heat_capacity_weighted_anharmonic_linewidth_percent_of_frequency": 3.8, "cubic_forces_at_classical_thermal_displacements_percent_of_harmonic": 23, "four_phonon_percent_of_heat_carrying_phonons_scattering": 10, "tunnelling_percent_of_conductivity": 19}, "structure": {"cell": {"a": 9.976, "c": 5.72}, "sites": [["Gd", "6c", 0.1271, 0.3571, 0], ["Cu", "2a", 0, 0, 0.4634], ["Si", "2b", "1/3", "2/3", 0.5888], ["S", "2b", "1/3", "2/3", 0.2217], ["S", "6c", 0.0911, 0.2544, 0.4771], ["S", "6c", 0.1088, 0.5851, 0.7349]], "relaxed_in": "r²SCAN", "starting_structure": "a calculated one from the Materials Project"}, "ground_state": {"method": "r²SCAN", "program": "dft", "energy_above_hull_meV_per_atom": 0, "magnetic_order": "ferrimagnetic", "kind_of_order_is_decided_in_this_method": false}, "notes_on_the_results": {"notes": ["The forces are those of the ferrimagnetic state that was calculated, at 0 K. Its spins then have less symmetry than the crystal, so the fit averages the force constants over their domains, and misses the harmonic forces by 0.4%. Heat that the spins carry is left out, and so is their scattering of phonons. That scattering would lower the lattice's part, above all where the spins are disordered. In our test at 300 K, MnF₂, MnO and MnTe, and NiO and Fe₂O₃ with a U, came out at 0.7 to 1.4 times their measured conductivities, but Cr₂O₃ at 3.4 times.", "The conductivity would be 10% higher without four-phonon scattering, and unchanged in the relaxation-time approximation.", "Our own correction for the longest sound waves, which phono3py's mesh samples poorly, gives 15% of the conductivity.", "The grains' walls are taken to scatter every phonon. The conductivity in grains includes 0.23 W/(m K) of tunnelling, which was calculated again with the walls' scattering added to the modes' widths. The values by axis within one grain include tunnelling.", "Tunnelling isn't calculated again for the mean values without four-phonon scattering and with one isotope of each element, but is held at 0.23 W/(m K).", "By the fitted force constants, the lowest optical mode at Γ is 50 cm⁻¹, moving the atoms mostly perpendicular to c, with 80% of its kinetic energy on Gd and 14% on S (10% on S2); and the lowest mode of the waves that double the cell, at M, is 44 cm⁻¹, moving the atoms mostly perpendicular to c, with 70% of its kinetic energy on Gd and 20% on S (12% on S2). A mode can be low because its atoms are heavy, so these shares needn't show which atom is held most loosely.", "A separate calculation of its harmonic spectrum, by frozen waves, found no imaginary mode at its own wavevectors.", "The remaining notes are on the crystal's structure and ground state.", "The magnetic order is undecided, since the lowest states are too close to rank with confidence.", "The gap depends on the order: in r²SCAN and on the same k-points, another state, with opposed spins and no net moment, has a gap that is 0.05 eV wider."]}, "run_times": {"this_property": ["Drawing of randomly displaced supercells: 2 s on 4 vCPUs (AMD EPYC).", "r²SCAN single point, 62 runs (spin-polarised): from 27 s (72 atoms, 3 k-points) to 4.0 min (120 atoms, 12 k-points) on 16 vCPUs (AMD EPYC), summing to 75 min.", "PBEsol single point (24 atoms, 36 k-points, spin-polarised): 63 s on 4 vCPUs (AMD EPYC).", "PBEsol single point (24 atoms, 96 k-points, spin-polarised): 27 s on 16 vCPUs (AMD EPYC).", "PBEsol relaxation (24 atoms, 36 k-points, spin-polarised, 6 steps): 33 s on 16 vCPUs (AMD EPYC).", "PBEsol single point with band energies, 2 runs (24 atoms, 96 k-points, spin-polarised): 51 s (bands at 26 k-points) and 91 s (bands at 74 k-points) on 16 vCPUs (AMD EPYC).", "PBEsol DFPT permittivity and Born charges with their ground state (24 atoms, 48 k-points, further k-points of its own for the field's response, spin-polarised): 3.5 min on 16 vCPUs (AMD EPYC).", "phono3py and FourPhonon, phonon Boltzmann transport with three-phonon scattering and randomly sampled four-phonon processes, after a fit of force constants to given forces (24 atoms, 275 three-phonon q-points): 4.0 min on 16 vCPUs (AMD EPYC).", "Together these used 23 vCPU-hours."]}}